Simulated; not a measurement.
{"formula": "CaPtSn2", "space_group": "P2_1/m", "property": "Mössbauer parameters", "of": {"nucleus": "119Sn"}, "method": {"name": "r²SCAN", "program": "dft", "known_error": "In our tests its isomer shifts missed 27 measured ones by 0.12 mm/s on average, and its splittings were typically a quarter off, and too large for tin(II)."}, "notes": ["The parameters are for atoms at rest. Velocities are for the γ ray of 23.87 keV. The splitting has the sign of eQVzz, for the excited level's tabulated quadrupole moment Q of −132 mb (Stone, IAEA, INDC(NDS)-0833, 2021). A site's number counts its element's sites in the structure's order.", "The isomer shift is against CaSnO₃ or SnO₂, from the density at the nucleus by a straight line that is fitted to the measured shifts of 27 sites. How well it ranks similar crystals hasn't been tested.", "Spin–orbit coupling is left out, which can move the gradients at and beside Pt and Sn. In our tests it moved some heavy elements' by next to nothing, and Bi's in Bi₂Se₃ by over half."], "caution": "The crystal's structure or ground state is in some doubt; see the notes after the results.", "values": {"sites": {"Sn1": {"isomer_shift_mm_per_s": 2.02, "quadrupole_splitting_mm_per_s": 1.3, "Vzz_1e21_V_per_m2": -15.4, "asymmetry": 0.32, "Vzz_axis": "along c (towards a neighbouring Pt)"}, "Sn2": {"isomer_shift_mm_per_s": 1.64, "quadrupole_splitting_mm_per_s": 0.92, "Vzz_1e21_V_per_m2": -11.1, "asymmetry": 0.0, "Vzz_axis": "at 56° to its shortest bond (to Pt)"}}, "mean_isomer_shift_mm_per_s": 1.83}, "structure": {"cell": {"a": 4.514, "b": 4.476, "c": 9.904, "beta": 99.06}, "sites": [["Ca", "2e", 0.1579, 0.25, 0.2296], ["Pt", "2e", 0.3068, 0.25, 0.6539], ["Sn", "2e", 0.3747, 0.25, 0.9211], ["Sn", "2e", 0.7521, 0.25, 0.5003]], "relaxed_in": "r²SCAN", "starting_structure": "a calculated one from the Alexandria database"}, "ground_state": {"method": "r²SCAN", "program": "dft", "energy_above_hull_meV_per_atom": 43, "magnetic_order": "none"}, "notes_on_the_results": {"notes": ["By Löwdin's projections, Sn1's valence shell holds 1.45 s and 2.91 p electrons, of which the p orbital along the axis of Vzz holds 1.08 electrons, and the two across it 0.92 each on average; Sn2's valence shell holds 1.39 s and 2.82 p electrons, of which the p orbital along the axis of Vzz holds 1.09 electrons, and the two across it 0.86 each on average. These counts move charge from anions to cations, so they compare only between sites with like neighbours, and to about 0.03 electron. In our tests such counts followed large changes of a gradient, but not always those of about 10%. In a few test crystals an s electron was worth about +3.6 mm/s of shift, and a p electron −0.4.", "The remaining notes are on the crystal's structure and ground state.", "Another structure of this formula, one built by analogy with a form of CaPdSn₂, in space group Cmcm, lies 36 meV per atom below the crystal."]}, "run_times": {"this_property": ["r²SCAN single point with electric field gradients, 2 runs (8 atoms): 28 s (960 k-points) and 46 s (2,100 k-points) on 16 vCPUs (Intel Xeon).", "r²SCAN single point (8 atoms, 432 k-points): 20 s on 16 vCPUs (Intel Xeon).", "Together these used 25 vCPU-minutes."]}}